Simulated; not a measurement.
{"formula": "C13H14N2O3S", "space_group": "P-1", "property": "orbital make-up of the electronic states", "method": {"name": "r²SCAN+rVV10, with Löwdin's projections of the states", "program": "our DFT code", "known_error": "In our tests on 61 crystals, our DFT code and VASP agreed within 0.05 eV on a centre and 1 point on a share nine times in ten, but another choice of orbitals often changes a share by 10 to 60% of itself, and typically moves a centre by 0.1 eV, or by 0.3 for an early metal's d and 0.7 for a metal's p."}, "notes": ["Our DFT code projects the states on free atoms' orbitals, made orthogonal by Löwdin's method, and our own script averages over energy, so counts and shares are approximate.", "A shell's centre is the mean energy of the middle 80% of its filled states, over all its element's atoms, and its marks are the means around their 10% and 90% points. Its count includes its share of the bonds, so a formally empty shell has one too.", "Energies are from the valence-band top, and states are counted down to −12 eV. A shell may have gaps between its marks, so its centre is a mean and needn't be a level. Weight in a distant band can pull a mark far out, and the centre too.", "The shares of the highest filled and the lowest empty state are means over any states that are degenerate with them. Those within 0.3 eV can differ, since a flatter band nearby can outweigh that state.", "The rest of the states lies in shells that aren't named, such as most elements' outer s, or in no orbital, as between the atoms.", "The remaining notes are on the crystal's structure and ground state.", "In a crystal of molecules, the gap in r²SCAN+rVV10 was typically 35 to 45% narrower than by G₀W₀ in our tests."], "caution": "Some of these results are doubtful; see the notes after them.", "values": {"filled_shells": {"C 2p": {"electrons_per_atom": 2.6, "centre_eV": -5.26, "lower_mark_eV": -9.4, "upper_mark_eV": -1.3}, "H 1s": {"electrons_per_atom": 0.6, "centre_eV": -5.96, "lower_mark_eV": -10.0, "upper_mark_eV": -3.1}, "O 2p": {"electrons_per_atom": 4.5, "centre_eV": -4.59, "lower_mark_eV": -8.6, "upper_mark_eV": -1.6}, "N 2p": {"electrons_per_atom": 3.5, "centre_eV": -6.11, "lower_mark_eV": -10.6, "upper_mark_eV": -1.0}, "S 3p": {"electrons_per_atom": 4.4, "centre_eV": -1.52, "lower_mark_eV": -5.1, "upper_mark_eV": -0.4}}, "shares_within_0.3_eV_of_the_valence_band_top_percent": {"C 2p": 60, "S 3p": 18, "O 2p": 16, "N 2p": 4, "H 1s": 1, "the rest": 1}, "shares_within_0.3_eV_of_the_conduction_band_bottom_percent": {"C 2p": 63, "O 2p": 12, "S 3p": 9, "N 2p": 7, "H 1s": 4, "the rest": 5}, "shares_of_the_highest_filled_state_percent": {"C 2p": 62, "S 3p": 19, "O 2p": 14, "N 2p": 4, "H 1s": 1, "the rest": 1}, "shares_of_the_lowest_empty_state_percent": {"C 2p": 64, "O 2p": 12, "S 3p": 8, "N 2p": 7, "H 1s": 5, "the rest": 5}}, "structure": {"cell": {"a": 7.288, "b": 7.483, "c": 11.061, "alpha": 87.57, "beta": 86.33, "gamma": 88.66}, "sites": [["C", "2i", 0.0136, 0.1527, 0.1292], ["C", "2i", 0.0276, 0.9819, 0.1808], ["C", "2i", 0.0934, 0.7021, 0.4405], ["C", "2i", 0.0788, 0.2864, 0.6005], ["C", "2i", 0.1066, 0.3073, 0.7338], ["C", "2i", 0.1258, 0.1262, 0.7995], ["C", "2i", 0.1502, 0.7311, 0.5653], ["C", "2i", 0.1573, 0.7812, 0.9043], ["C", "2i", 0.2195, 0.5951, 0.2473], ["C", "2i", 0.2471, 0.2482, 0.5275], ["C", "2i", 0.294, 0.0615, 0.8379], ["C", "2i", 0.3106, 0.89, 0.8906], ["C", "2i", 0.392, 0.1335, 0.3507], ["H", "2i", 0.0318, 0.5471, 0.1277], ["H", "2i", 0.0447, 0.6915, 0.6342], ["H", "2i", 0.1336, 0.236, 0.1137], ["H", "2i", 0.161, 0.9309, 0.2055], ["H", "2i", 0.1741, 0.8732, 0.5764], ["H", "2i", 0.2307, 0.3834, 0.7434], ["H", "2i", 0.2737, 0.5866, 0.9975], ["H", "2i", 0.2775, 0.6564, 0.5805], ["H", "2i", 0.3695, 0.6603, 0.3877], ["H", "2i", 0.3491, 0.0967, 0.2633], ["H", "2i", 0.4131, 0.1465, 0.8262], ["H", "2i", 0.4418, 0.8389, 0.9199], ["H", "2i", 0.4638, 0.0217, 0.3947], ["H", "2i", 0.4795, 0.2493, 0.3385], ["O", "2i", 0.1657, 0.6092, 0.9485], ["O", "2i", 0.2243, 0.1769, 0.4205], ["O", "2i", 0.4006, 0.2741, 0.5622], ["N", "2i", 0.0489, 0.5901, 0.212], ["N", "2i", 0.2389, 0.6561, 0.3604], ["S", "2i", 0.4071, 0.5276, 0.1622]], "relaxed_in": "r²SCAN+rVV10", "starting_structure": "a measured one from the Crystallography Open Database"}, "ground_state": {"method": "r²SCAN+rVV10", "program": "our DFT code", "energy_above_hull_meV_per_atom": 189, "magnetic_order": "none"}, "notes_on_the_results": {"notes": ["What a shell has below the lowest energy that is counted, as in the 2s bands of N, O and F, is left out, so its count can be short. That limit may run through a band here, so the marks and centres of H 1s and N 2p may depend on it.", "The remaining notes are on the crystal's structure and ground state.", "Its volume ends 6% smaller than in the measured structure from which it began. The calculation leaves out thermal and zero-point expansion."]}, "run_times": {"this_property": ["Our DFT code, r²SCAN+rVV10 single point with density of states (66 atoms, 48 k-points, 320-point k-mesh for the density of states): 3.5 min on 16 vCPUs (Intel Xeon)."]}}